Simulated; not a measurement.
{"formula": "YMg4Cu", "space_group": "Cmmm", "property": "surface energy and work function", "of": {"face": "(1 0 0)", "termination": "2 Mg, with 2 Mg at 1.54 Å, Y at 2.29 Å, 2 Cu at 2.83 Å and 2 Mg at 3.37 Å beneath it as cut"}, "method": {"name": "r²SCAN on a slab", "program": "dft", "known_error": "In our r²SCAN tests, work functions were 0.2 eV too low on average and up to 0.7 (37 faces of 16 crystals), and five elements' mean surface energies within 21% of measurement; compounds' are untested."}, "notes": ["The surface stress is rough: in our test on one face of a metal, it went from 0.8 to 1.9 N/m with the mesh and the thickness.", "The cut isn't flat, but goes round some atoms.", "The cut breaks 51.1 Mg–Mg (3.09 to 3.55 Å) bonds per nm², for the two new faces together.", "The slab is bare and stoichiometric. A learned potential (PET-OMat) chose its cut and starting positions, from which r²SCAN relaxed it. A reconstruction may have been missed, and no other thickness was tried."], "caution": "The crystal's structure or ground state is in some doubt; see the notes after the results.", "structure": {"cell": {"a": 13.502, "b": 20.225, "c": 3.873}, "sites": [["Y", "4g", 0.3013, 0, 0], ["Y", "4i", 0, 0.3675, 0], ["Mg", "2a", 0, 0, 0], ["Mg", "2c", 0.5, 0, 0.5], ["Mg", "4i", 0, 0.1654, 0], ["Mg", "8p", 0.2453, 0.1687, 0], ["Mg", "8q", 0.119, 0.2558, 0.5], ["Mg", "8q", 0.1314, 0.0802, 0.5], ["Cu", "8q", 0.1591, 0.3947, 0.5]], "relaxed_in": "r²SCAN", "starting_structure": "a calculated one from the Materials Project", "slab": {"atoms": 48, "thickness_A": 13.5, "surface_cell": {"a": 3.87, "b": 20.22, "gamma": 90.0}}}, "values": {"surface_energy_J_per_m2": 0.99, "work_function_eV": 3.36, "tensile_surface_stress_averaged_over_directions_N_per_m": 0.7, "outer_atoms_move_out_from_slab_middle_A": {"Mg": -0.05}}, "ground_state": {"method": "r²SCAN", "program": "dft", "energy_above_hull_meV_per_atom": 0, "magnetic_order": "none"}, "notes_on_the_results": {"notes": ["The remaining notes are on the crystal's structure and ground state.", "Learned potentials relaxed some other structures of this formula and put them higher, and DFT didn't calculate them, so one may still be lower."]}, "run_times": {"this_property": ["The learned potential PET-OMat, first guess at the structure, which DFT may not use (24 atoms): 13 s on 4 vCPUs (Intel Xeon).", "The learned potential PET-OMat, screening and relaxations of candidate slabs, 4 runs: from 57 s (at most 112 atoms, 1 face) to 3.8 min (at most 112 atoms, 12 faces) on 16 vCPUs, summing to 7.6 min.", "r²SCAN relaxation in a fixed cell, 4 runs (cell with vacuum): from 37 s (24 atoms, 30 k-points, 4 steps) to 77 s (48 atoms, 20 k-points, 4 steps) on 16 vCPUs, summing to 3.9 min.", "r²SCAN single point, 8 runs: from 25 s (24 atoms, 70 k-points, cell with vacuum) to 90 s (48 atoms, 252 k-points) on 16 vCPUs (AMD EPYC), summing to 6.8 min.", "Together these used 4.9 vCPU-hours.", "These runs were for 4 cuts of its faces together."]}}